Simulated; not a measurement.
{"formula": "Ba5Ta4O15", "space_group": "P-3m1", "property": "the electronic and static permittivities, Born charges and optical vibrations at Γ", "method": {"name": "the dielectric response, starting from the crystal as relaxed in r²SCAN0", "program": "our DFT code", "run_in": "r²SCAN0", "by_quantity": ["birefringence: r²SCAN0, of the electrons alone, at long wavelengths; in size", "refractive index: r²SCAN0, of the electrons alone, at long wavelengths"], "in_general": "Perturbation theory gives the electronic permittivity and, except in most magnets, the Born charges. Where it can't take the ground state's functional, another stands in. Harmonic vibrations give the ions' part. Against measurements, r²SCAN's electronic permittivity was typically 5% off (HSE06's 2%), at worst 31% high or 66% low, and the top frequency 3%. Across 120 crystals, r²SCAN's static permittivity was typically 4% off below 20, and 21% above. Our DFT code gives the electrons' response and force constants. A repeat uses VASP. Our own scripts take slopes where runs give only forces or Berry phases, impose symmetry and sum rules, find the modes, and apply Gonze and Lee's formulas.", "caveats": ["Our DFT code calculated the response to a field and the vibrations at Γ by perturbation theory in r²SCAN0, for the relaxed crystal. The force constants come from a coarser k-mesh than usual, and are corrected by the change that r²SCAN shows between the two. The field's k-mesh was a little too coarse. So the response is corrected by two thirds of the change that r²SCAN shows from that mesh to a converged one, since HSE06's electronic permittivity changed by about that share in our tests.", "Those differ slightly, which adds to the error of any difference between the runs, and can by itself fail a check."]}, "values": {"electronic_permittivity": 4.01, "static_permittivity": 34.9, "refractive_index": 2.001, "birefringence": 0.097, "lowest_optical_vibration_at_Γ_in_cm⁻¹": 69, "highest_vibration_at_Γ_without_the_longitudinal_shift_in_cm⁻¹": 898, "highest_vibration_at_Γ_with_the_longitudinal_shift_in_cm⁻¹": 902}, "structure": {"cell": {"a": 5.772, "c": 11.801}, "sites": [["Ba", "1a", 0, 0, 0], ["Ba", "2d", "1/3", "2/3", 0.2113], ["Ba", "2d", "1/3", "2/3", 0.5671], ["Ta", "2c", 0, 0, 0.3132], ["Ta", "2d", "1/3", "2/3", 0.8963], ["O", "3e", 0.5, 0, 0], ["O", "6i", 0.163, 0.837, 0.3852], ["O", "6i", 0.1691, 0.8309, 0.8098]], "relaxed_in": "r²SCAN0", "starting_structure": "a measured one from the Crystallography Open Database"}, "notes_on_the_results": {"notes": ["Our DFT code calculated the response to a field and the vibrations at Γ by perturbation theory in r²SCAN0, for the relaxed crystal. The force constants come from a coarser k-mesh than usual, and are corrected by the change that r²SCAN shows between the two. The field's k-mesh was a little too coarse. So the response is corrected by two thirds of the change that r²SCAN shows from that mesh to a converged one, since HSE06's electronic permittivity changed by about that share in our tests. Uncorrected, its mean is 3.97.", "Electronic permittivity ε∞, with the ions held: 4.13 in the plane of a and b and 3.75 along c, with a mean of 4.01. Well below the gap and above the vibrations, the mean gives a refractive index of 2.001, and the birefringence is 0.097, with the lower index for a field along c.", "Born charges in e, as means over directions, with their range over an element's sites: Ba +2.63 to +3.02, Ta +5.78 to +6.92, O −2.88 to −2.40.", "Static permittivity, with the ions free and the cell held: 43.7 in the plane of a and b and 17.5 along c, with a mean of 34.9. Of the 30.9 that the ions add to the mean, 10.2 comes from the vibration at 192 cm⁻¹ (kinetic energy 54% O and 43% Ta), 6.22 from that at 69 cm⁻¹ (75% Ba and 16% Ta) and 5.72 from that at 141 cm⁻¹ (62% Ba, 22% O and 15% Ta). The polar vibrations' mean frequency, weighted by what each adds and taken over inverse squares, is 118 cm⁻¹.", "Optical vibrations at Γ, without the longitudinal shift, run from 69 to 898 cm⁻¹, and number 69. The lowest one's kinetic energy is 75% Ba and 16% Ta, and the highest one's 98% O. With the field that a long polar wave brings, the highest frequency in any direction is 902 cm⁻¹."]}, "run_times": {"this_calculation": ["Our DFT code, r²SCAN0 DFPT Γ-point phonons with their ground state (24 atoms, 18 k-points): 17 min on 32 vCPUs (AMD EPYC).", "Our DFT code, r²SCAN DFPT Γ-point phonons with their ground state, 2 runs (24 atoms): 21 s (18 k-points) and 25 s (36 k-points) on 16 vCPUs (AMD EPYC).", "Our DFT code, r²SCAN0 single point (24 atoms, 9 k-points): 10 s on 16 vCPUs (AMD EPYC).", "Our DFT code, r²SCAN0 DFPT permittivity and Born charges with their ground state (24 atoms, 9 k-points): 2.2 min on 16 vCPUs (AMD EPYC).", "Our DFT code, r²SCAN DFPT permittivity and Born charges with their ground state (24 atoms, 9 k-points): 45 s on 4 vCPUs (AMD EPYC).", "Our DFT code, r²SCAN DFPT permittivity and Born charges with their ground state (24 atoms, 36 k-points, further k-points of its own for the field's response): 15 s on 16 vCPUs (AMD EPYC).", "Together these used 10 vCPU-hours."]}}